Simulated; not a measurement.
{"material": "amorphous SiO₂/largely crystalline HfO₂ with an oxide layer of 75% Ce and 25% Eu", "family": "dipole layers between amorphous silica and largely crystalline hafnia", "design": {"dopant": "Eu", "codopant": "Ce", "share": 75}, "added_cations_1e14_per_cm2": {"Ce": 5.44, "Eu": 1.81}, "method": "Learned potentials made this structure. NEP89 quenched the two films, and PET-MAD relaxed them, and then, with every mass set to 25 u, melted the middle of the stack at 5000 K, held it at 3200 K for 4.5 ps, cooled it to 1400 K in 9 ps and then to 100 K, and relaxed it. r²SCAN in VASP at 420 eV (PAW, Γ point, dipole correction) then relaxed it for up to 12 steps, towards 0.12 eV/Å. Atoms tagged 0 stayed where the potentials put them, and those tagged 2 moved as one body. A threshold shift is the vacuum step of a blank, which is the same stack with a layer of HfO₂, less this stack's. The learned potential is poor for open 4f shells, so it melted Y in place of Eu, and only the DFT relaxation tells the two apart. There Eu is trivalent, with its 4f electrons held in the core, so their levels are left out of the gap. Our DFT code has no PAW file of Eu, Gd or Yb with 4f in the core, so VASP calculated these cells. The undoped ones are our DFT code's.", "check_against_measurements": "This method missed its check: for six elements, differences between mean shifts were 0.32 V off, where 0.25 was allowed and predicting no change gives 0.44. That supports a large change's direction, and not its size. The other quantities are unchecked. No measured shift was compared for Ce. No measured shift was compared for Eu.", "limits": "There is no silicon channel, gate metal or fixed charge, and the layer was put at the interface by hand. The potentials have no explicit long-range electrostatics. PET-MAD's energies favour large dipoles more than r²SCAN's do, so it probably exaggerates differences between layers. The slab's free faces can set its gap. The melt's height is fixed by an assumed volume for each oxide, which the added thickness mostly repeats.", "note": "This is one small glass. Its step scatters from glass to glass by 0.6 to 1.2 V, depending on the layer, so only the mean of many is a prediction. A state's shares are of its weight inside VASP's PAW spheres, and another division would give other shares.", "zero_of_the_shifts": "The blank only adds HfO₂ to HfO₂, which should shift nothing, yet its vacuum step lies 0.26 ± 0.05 V from that of the stack with no layer, for an unknown cause. So the zero of these shifts is unsure by about that much, and those from the blank were mostly more negative than the measured ones.", "threshold_shift_of_all_cells_V": {"mean": -0.483, "standard_error": 0.062, "cells": 123, "mean_from_the_stack_with_no_layer": -0.203}, "r2SCAN": {"vacuum_step_hafnia_less_silica_eV": -0.757, "slab_gap_eV": 1.53, "highest_filled_state_shares": {"Si": 0.0, "O": 0.9, "Hf": 0.06, "Ce": 0.03, "Eu": 0.01}, "lowest_empty_state_shares": {"Si": 0.0, "O": 0.01, "Hf": 0.0, "Ce": 0.98, "Eu": 0.0}, "threshold_shift_V": -0.49, "largest_force_left_eV_per_angstrom": 0.64, "dopants": {"Ce": {"effective_coordination_number": 4.22, "oxygen_bond_angstrom": 2.182, "share_of_its_oxygens_on_Si": 0.4, "share_of_its_oxygens_on_Hf": 0.45}, "Eu": {"effective_coordination_number": 5.26, "oxygen_bond_angstrom": 2.311, "share_of_its_oxygens_on_Si": 0.83, "share_of_its_oxygens_on_Hf": 0.08}}, "Si_O_Si_bridges": 40, "oxygens_on_one_Si": 16, "O_O_bonds": 0}, "structure_from_the_learned_potentials": {"cell_angstrom": [10.5, 10.5, 29.0], "elements": "Si O O O O O O Si O Si O O Si O Si Si O O O O O O O Si O Si Si Si O Si O O Si O Si O O O Si Si O O O O O O Si Si O O O O O O Si Si O O O O O Si Si O O O O Si O Si O Si Hf O O Hf O O Hf Hf Hf O O Hf O O Hf O O O O O O Hf Hf O O Hf O O O O O O O O Hf O O Hf O O Hf Hf O O Hf O O O O O O Hf O Hf O O O Hf O O O Hf Hf Hf Hf O O O O O Hf Hf Ce O O Ce Ce O Ce O O O O O O O O Ce Eu Ce O O Eu O O", "tags": "11101010101011101001100101010110001111101001011000011100110100110100000121111222111222112121221211121112111222122122121122212111121221212121222211111111111111111111111", "positions_angstrom": [[9.801, 2.915, 13.25], [2.746, 10.369, 11.086], [0.345, 6.529, 12.575], [4.388, 4.452, 5.92], [4.681, 6.712, 10.407], [7.135, 4.186, 5.853], [2.043, 2.468, 11.613], [8.097, 5.47, 6.228], [9.973, 4.409, 13.827], [2.338, 1.19, 5.664], [6.381, 1.193, 9.699], [5.652, 2.505, 7.297], [5.762, 7.51, 9.493], [7.154, 6.646, 9.645], [8.824, 8.77, 16.549], [0.326, 8.301, 8.289], [7.673, 1.307, 15.827], [5.387, 7.601, 7.897], [7.51, 8.94, 6.831], [6.005, 9.013, 10.072], [5.069, 7.408, 12.916], [2.685, 3.723, 7.632], [7.8, 0.941, 7.421], [0.942, 3.342, 10.798], [9.202, 10.196, 5.275], [6.85, 10.313, 10.575], [0.176, 9.542, 5.607], [1.7, 6.22, 11.778], [9.549, 5.746, 5.527], [3.21, 1.452, 11.037], [1.374, 3.668, 15.83], [5.148, 8.707, 5.636], [6.307, 1.23, 8.069], [0.181, 9.492, 7.221], [1.747, 9.147, 10.711], [1.972, 6.09, 15.022], [9.664, 8.057, 9.382], [2.21, 7.712, 11.325], [7.353, 5.145, 8.988], [5.132, 10.328, 5.892], [9.682, 10.197, 16.676], [1.743, 5.409, 5.692], [5.978, 4.854, 8.134], [3.128, 5.691, 12.453], [0.517, 6.892, 7.499], [3.373, 1.819, 9.43], [4.701, 6.142, 11.969], [0.481, 6.482, 5.925], [0.49, 7.967, 5.139], [2.345, 2.781, 5.206], [3.814, 0.568, 5.346], [6.743, 0.114, 12.128], [1.642, 8.814, 9.12], [10.028, 3.112, 11.616], [2.765, 4.144, 6.062], [6.256, 7.944, 6.567], [7.631, 4.15, 10.218], [7.791, 6.439, 13.68], [8.501, 5.274, 7.804], [4.544, 1.836, 11.785], [6.557, 0.323, 5.229], [7.849, 10.387, 6.16], [7.597, 2.727, 15.095], [8.409, 10.192, 10.128], [1.267, 0.123, 5.034], [0.945, 2.747, 9.282], [5.297, 0.058, 7.518], [2.272, 2.344, 8.377], [1.971, 1.234, 7.248], [5.749, 4.013, 6.743], [7.004, 6.656, 5.948], [9.333, 8.991, 10.692], [9.94, 2.201, 23.53], [4.812, 5.777, 15.239], [6.077, 10.493, 17.659], [0.57, 5.668, 19.744], [9.849, 3.934, 20.039], [3.542, 3.95, 23.957], [2.1, 7.448, 22.435], [4.691, 5.698, 23.523], [3.09, 3.724, 18.664], [3.24, 0.368, 16.781], [5.016, 7.116, 18.854], [9.938, 5.7, 23.539], [5.94, 5.699, 21.938], [5.982, 0.448, 23.904], [0.32, 2.09, 19.774], [1.874, 3.883, 20.308], [8.791, 7.451, 23.966], [1.742, 2.125, 18.322], [8.794, 0.457, 23.965], [4.203, 9.396, 19.365], [8.792, 3.949, 23.96], [4.689, 9.196, 23.529], [3.097, 7.603, 18.609], [0.69, 9.193, 21.954], [7.004, 2.49, 18.169], [8.538, 3.969, 18.44], [5.054, 9.555, 14.653], [0.733, 3.952, 23.903], [7.098, 7.503, 20.324], [6.952, 5.34, 17.994], [10.092, 5.174, 17.894], [3.218, 9.197, 22.141], [9.954, 7.324, 19.748], [9.697, 0.286, 19.586], [5.93, 4.673, 16.334], [8.47, 2.201, 22.141], [0.734, 0.45, 23.903], [7.356, 7.45, 22.432], [1.697, 0.463, 20.365], [3.542, 7.448, 23.956], [9.941, 9.2, 23.54], [6.11, 5.78, 19.81], [8.469, 9.202, 22.154], [3.214, 5.699, 22.14], [8.228, 0.667, 17.843], [0.697, 2.199, 21.948], [4.15, 1.865, 19.22], [6.912, 0.458, 20.129], [0.688, 5.703, 21.952], [3.221, 2.197, 22.147], [5.983, 3.955, 23.904], [5.941, 2.354, 19.841], [3.543, 0.446, 23.96], [6.232, 9.131, 19.354], [8.497, 8.178, 11.804], [3.427, 7.95, 16.682], [1.908, 9.61, 14.631], [7.356, 0.451, 22.437], [2.275, 5.671, 18.414], [8.468, 5.701, 22.15], [5.982, 7.445, 23.899], [0.288, 9.083, 19.896], [7.353, 3.952, 22.432], [2.934, 0.325, 18.742], [4.689, 2.198, 23.536], [8.094, 3.994, 16.02], [5.943, 2.205, 21.953], [9.768, 7.47, 16.363], [0.732, 7.451, 23.913], [5.943, 9.194, 21.946], [2.104, 3.948, 22.431], [2.106, 0.447, 22.433], [1.366, 0.815, 15.469], [8.121, 2.711, 13.486], [7.255, 3.991, 20.275], [0.025, 5.554, 15.761], [3.442, 7.867, 14.711], [4.267, 3.77, 16.956], [3.091, 4.069, 14.818], [5.991, 3.071, 14.95], [7.751, 8.851, 15.364], [5.606, 4.82, 12.109], [3.232, 1.966, 14.733], [1.286, 4.954, 10.775], [8.011, 8.989, 18.048], [9.537, 2.264, 18.076], [4.738, 4.238, 19.723], [5.152, 0.736, 15.845], [6.38, 2.841, 11.682], [8.779, 5.887, 12.186], [1.944, 7.414, 20.34], [1.65, 9.164, 18.416], [6.864, 8.674, 13.478], [0.256, 9.548, 11.238], [0.072, 1.718, 13.939]]}, "structure_after_r2SCAN": {"cell_angstrom": [10.5, 10.5, 29.0], "elements": "Si O O O O O O Si O Si O O Si O Si Si O O O O O O O Si O Si Si Si O Si O O Si O Si O O O Si Si O O O O O O Si Si O O O O O O Si Si O O O O O Si Si O O O O Si O Si O Si Hf O O Hf O O Hf Hf Hf O O Hf O O Hf O O O O O O Hf Hf O O Hf O O O O O O O O Hf O O Hf O O Hf Hf O O Hf O O O O O O Hf O Hf O O O Hf O O O Hf Hf Hf Hf O O O O O Hf Hf Ce O O Ce Ce O Ce O O O O O O O O Ce Eu Ce O O Eu O O", "tags": "11101010101011101001100101010110001111101001011000011100110100110100000121111222111222112121221211121112111222122122121122212111121221212121222211111111111111111111111", "positions_angstrom": [[9.857, 3.063, 13.216], [2.653, 10.447, 11.104], [0.252, 6.464, 12.207], [4.388, 4.452, 5.92], [4.608, 6.688, 10.253], [7.135, 4.186, 5.853], [2.046, 2.618, 11.573], [8.097, 5.47, 6.228], [9.946, 4.525, 13.871], [2.338, 1.19, 5.664], [6.353, 1.183, 9.693], [5.652, 2.505, 7.297], [5.756, 7.513, 9.473], [7.143, 6.639, 9.656], [8.906, 8.756, 16.387], [0.326, 8.301, 8.289], [7.443, 1.17, 15.53], [5.387, 7.601, 7.897], [7.51, 8.94, 6.831], [6.006, 8.999, 10.098], [4.989, 7.4, 12.709], [2.685, 3.723, 7.632], [7.8, 0.941, 7.421], [0.944, 3.435, 10.684], [9.202, 10.196, 5.275], [6.846, 10.318, 10.553], [0.176, 9.542, 5.607], [1.688, 6.226, 11.543], [9.549, 5.746, 5.527], [3.16, 1.508, 11.049], [1.684, 3.889, 16.099], [5.148, 8.707, 5.636], [6.307, 1.23, 8.069], [0.181, 9.492, 7.221], [1.71, 9.193, 10.723], [1.906, 5.968, 14.492], [9.643, 8.053, 9.358], [2.234, 7.786, 11.372], [7.353, 5.142, 8.984], [5.132, 10.328, 5.892], [9.619, 10.272, 16.336], [1.743, 5.409, 5.692], [5.978, 4.854, 8.134], [3.085, 5.631, 12.202], [0.517, 6.892, 7.499], [3.368, 1.834, 9.442], [4.646, 6.106, 11.798], [0.481, 6.482, 5.925], [0.49, 7.967, 5.139], [2.345, 2.781, 5.206], [3.814, 0.568, 5.346], [6.75, 0.178, 12.099], [1.625, 8.813, 9.144], [10.073, 3.326, 11.591], [2.765, 4.144, 6.062], [6.256, 7.944, 6.567], [7.698, 4.17, 10.211], [7.59, 6.322, 13.53], [8.501, 5.274, 7.804], [4.472, 1.82, 11.85], [6.557, 0.323, 5.229], [7.849, 10.387, 6.16], [7.471, 2.613, 14.843], [8.401, 10.196, 10.109], [1.267, 0.123, 5.034], [0.907, 2.689, 9.24], [5.297, 0.058, 7.518], [2.272, 2.344, 8.377], [1.971, 1.234, 7.248], [5.749, 4.013, 6.743], [7.004, 6.656, 5.948], [9.3, 8.973, 10.669], [9.639, 2.12, 23.107], [4.62, 5.64, 14.791], [5.995, 10.249, 17.365], [0.267, 5.615, 19.412], [9.553, 3.868, 19.69], [3.241, 3.869, 23.534], [1.799, 7.368, 22.012], [4.39, 5.617, 23.1], [2.718, 3.623, 17.998], [2.999, 0.026, 16.473], [4.654, 7.021, 18.471], [9.637, 5.62, 23.116], [5.639, 5.618, 21.515], [5.681, 0.367, 23.481], [0.082, 2.067, 19.386], [1.6, 3.744, 19.77], [8.489, 7.371, 23.542], [1.454, 1.91, 17.86], [8.493, 0.376, 23.542], [3.935, 9.329, 19.036], [8.49, 3.868, 23.537], [4.388, 9.115, 23.106], [2.774, 7.555, 18.254], [0.389, 9.113, 21.53], [6.774, 2.324, 17.865], [8.236, 3.891, 18.112], [4.927, 9.51, 14.527], [0.432, 3.871, 23.48], [6.76, 7.39, 19.916], [6.672, 5.276, 17.628], [9.734, 5.184, 17.609], [2.917, 9.116, 21.718], [9.646, 7.236, 19.506], [9.432, 0.31, 19.286], [5.842, 4.649, 15.904], [8.168, 2.121, 21.718], [0.433, 0.37, 23.48], [7.054, 7.37, 22.008], [1.425, 0.415, 19.992], [3.241, 7.368, 23.533], [9.64, 9.119, 23.117], [5.726, 5.68, 19.393], [8.167, 9.122, 21.731], [2.913, 5.618, 21.717], [8.056, 0.604, 17.615], [0.396, 2.119, 21.525], [3.931, 1.774, 18.531], [6.631, 0.397, 19.801], [0.387, 5.623, 21.528], [2.92, 2.117, 21.724], [5.682, 3.875, 23.48], [5.579, 2.342, 19.433], [3.242, 0.366, 23.536], [5.936, 9.086, 19.125], [8.449, 8.147, 11.754], [2.962, 7.705, 16.295], [1.743, 9.468, 14.117], [7.055, 0.371, 22.014], [1.899, 5.668, 18.008], [8.166, 5.621, 21.727], [5.681, 7.364, 23.476], [-0.087, 9.02, 19.509], [7.052, 3.871, 22.008], [2.643, 0.234, 18.445], [4.388, 2.118, 23.113], [7.875, 3.84, 15.833], [5.642, 2.124, 21.53], [10.059, 7.619, 16.283], [0.431, 7.37, 23.49], [5.642, 9.114, 21.523], [1.803, 3.868, 22.008], [1.804, 0.367, 22.009], [1.167, 0.528, 15.289], [8.221, 2.672, 13.344], [6.918, 3.927, 19.872], [0.238, 5.644, 15.77], [3.287, 7.859, 14.318], [4.268, 3.664, 16.525], [3.057, 3.982, 14.439], [5.918, 3.003, 14.456], [7.822, 8.596, 15.239], [5.55, 4.8, 11.936], [3.095, 1.849, 14.668], [1.346, 5.011, 10.46], [8.156, 8.987, 17.886], [9.305, 2.239, 17.71], [4.394, 4.136, 19.229], [4.905, 0.743, 15.714], [6.378, 2.789, 11.731], [8.677, 5.861, 12.082], [1.634, 7.336, 19.948], [1.342, 9.124, 18.087], [6.779, 8.656, 13.387], [0.207, 9.54, 11.241], [0.207, 1.901, 13.862]]}, "run_times": ["melt and quench of 2 cells with the learned potential PET-MAD, 64 runs (167 atoms): 2,068 to 5,262 s each on 4 vCPUs (AMD EPYC, Intel Xeon).", "r²SCAN relaxation in VASP, 128 runs (167 atoms): 1,281 to 13,931 s each on 16 vCPUs (AMD EPYC, Intel Xeon).", "HSE06 single point in VASP, 4 runs (167 atoms): 1,666 to 3,541 s each on 16 vCPUs (AMD EPYC, Intel Xeon)."]}